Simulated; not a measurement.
{"material": "P4/mmm TiAlN₂(001) [rock salt (100)] on Pm-3m TaIr₃(100)", "family": "joints between two conductors", "design": {"substrate": "TaIr3", "film": "TiAlN2", "fit": 1}, "method": "One abrupt interface between two stoichiometric slabs in vacuum, at 0 K, with the film strained to the substrate. Indices are on the axes of each space group's standard setting. Each crystal was relaxed beforehand in r²SCAN+rVV10 in VASP. The learned potential PET-MAD ranked its faces and endings, and with D3 chose the arrangement, and but for magnetic metals and some other magnets set the film's thinning and inner displacements and each slab's far face, which DFT holds as they are. r²SCAN+rVV10 in our DFT code (PAW, 480 eV, dipole correction) relaxed up to 6 Å on each side of the interface, and the same atoms of each slab alone, for up to three pairs of endings. The values are those of the pair with the highest work of separation less the cost of its two cuts, which is the potential's less what the bare slabs gain in DFT.", "check_against_measurements": {"summary": "The works were compared with published values for 30 pairs. The 6 pairs of solid elements, whose values rest on estimated surface energies, were 0.27 J/m² off (root mean square), but the 24 of a metal on a carbide, nitride or boride, mostly measured as liquid drops and then raised by 28% (the median by which the solid metals' calculated surface energies exceed their liquids' measured surface tensions), were 1.3 J/m² too high on average, and their differences hardly beat predicting none (1.15 against 1.26 J/m²). The work functions of 41 faces, nearly all of elements, were 0.31 eV off, and 0.11 eV too low on average. Works between other compounds, and the distance, are unchecked. About a fifth of the library was added after this comparison: most of its magnets, ordered alloys and semimetals, every crystal of over 24 atoms, and those with Pr, Nd or a noble gas.", "properties": {"work of separation": {"bar": "missed, with an error in a change of 1.18 J/m², against a bar of 0.45 and 1.44 for predicting no change", "least_change_taken_as_resolved": "1.45 J/m²"}, "contact potential": {"bar": "missed, with an error in a change of 0.41 eV, against a bar of 0.30 and 0.82 for predicting no change", "least_change_taken_as_resolved": "0.45 eV"}}}, "warnings": ["Under this face, TiAlN₂'s ordered cell has planes with unlike shares of Al and Ti, where a random alloy's are alike. So its bare levels and the values belong to this ordering and ending, and needn't be the alloy's.", "TiAlN₂ is a small ordered cell, which stands for a crystal whose mixed atoms are usually disordered.", "Nothing tests how far the two crystals would react in time, or whether this interface could be grown. Other faces, endings or oxygen contents can give very different values."], "substrate": {"formula": "TaIr3", "space_group": "Pm-3m", "lattice_lengths_A": [3.886, 3.886, 3.886], "face": "(100)", "cells_in_the_ending": 1, "outer_planes_before_relaxing": "Ir₂, TaIr at 1.9 Å", "on_the_relaxed_bare_face": "each element's outermost atom lies at a depth of 0.0 Å for Ir and 1.7 Å for Ta", "bare_work_function_eV": 5.03}, "film": {"formula": "TiAlN2", "space_group": "P4/mmm", "lattice_lengths_A": [2.923, 2.923, 4.207], "face": "(001)", "cells_in_the_ending": 1, "outer_planes_before_relaxing": "TiN, AlN at 2.1 Å", "on_the_relaxed_bare_face": "each element's outermost atom lies at a depth of 0.0 Å for N, 0.0 Å for Ti and 2.1 Å for Al", "note": "The lattice lengths are the unstrained crystal's, and the bare levels the strained film's.", "bare_work_function_eV": 1.61}, "fit": "9 cells of TiAlN₂(001) on 5 of TaIr₃(100), with [010] along [012], in 75.5 Å² and 168 atoms; the film is strained by −0.9% and −0.9% in the plane and +1.0% along its normal", "values": {"work_of_separation_J_per_m2": 3.96, "shortest_distance_across_A": 2.38, "contact_potential_eV": -3.42}, "standard_errors": {}, "definitions": {"work_of_separation_J_per_m2": "The energy to part the interface into two relaxed slabs, with the film still strained.", "shortest_distance_across_A": "The shortest distance between an atom of the substrate and one of the film.", "contact_potential_eV": "The film's work function less the substrate's, on the bare faces that join."}, "search": ["the learned potential PET-MAD, with D3's dispersion, relaxed 32 placings of 4 pairs of endings, and has a work of separation of 3.76 J/m² for this one", "TaIr₃ ends, before relaxing and in one cell of its face, in Ir₂, TaIr at 1.9 Å", "TiAlN₂ ends, before relaxing and in one cell of its face, in TiN, AlN at 2.1 Å", "TiAlN₂'s indices are on its ordered cell's axes, and its (001) is the (100) face of its parent rock salt"], "other_endings": ["in the same DFT with TiAlN₂ ending in AlN, TiN at 2.1 Å, which ranks 0.37 J/m² behind: contact potential −2.54 eV and work of separation 3.61 J/m², with a bare work function of 2.49 eV for TiAlN₂ and Al–Ir nearest across (its joined cell's furthest atom, of Al, moved 1.84 Å; less sure, for a rearranged joined cell and the start of a reaction or of mixing)", "in the same DFT with TaIr₃ ending in TaIr, Ir₂ at 1.9 Å, which ranks 0.39 J/m² behind: contact potential −3.53 eV and work of separation 3.61 J/m², with a bare work function of 5.14 eV for TaIr₃ and N–Ir nearest across (its joined cell's furthest atom, of Ir, moved 0.35 Å)"], "bonding": "shortest distance across 2.38 Å (N–Ir, the film's atom first); contacts within 1.17 times their covalent radii and 0.7 Å of both atoms' shortest: N–Ir 5.3 per nm² at 2.38–2.44 Å, Ti–Ir 21.2 per nm² at 2.42–2.79 Å", "structure": {"cell_A": [[3.886, 7.772, 0.0], [-7.772, 3.886, 0.0], [0.0, 0.0, 35.84]], "symbols": "Ta Ir Ir Ir Ta Ir Ir Ir Ta Ir Ir Ir Ta Ir Ir Ir Ta Ir Ir Ir Ta Ir Ir Ir Ta Ir Ir Ir Ta Ir Ir Ir Ta Ir Ir Ir Ta Ir Ir Ir Ta Ir Ir Ir Ta Ir Ir Ir Ta Ir Ir Ir Ta Ir Ir Ir Ta Ir Ir Ir Al N Ti N Al N Ti N Al N Ti N Al N Ti N Al N Ti N Al N Ti N Al N Ti N Al N Ti N Al N Ti N Al N Ti N Al N Ti N Al N Ti N Al N Ti N Al N Ti N Al N Ti N Al N Ti N Al N Ti N Al N Ti N Al N Ti N Al N Ti N Al N Ti N Al N Ti N Al N Ti N Al N Ti N Al N Ti N Al N Ti N Al N Ti N", "substrate_atoms": 60, "positions_from_the_learned_potential_A": [[-3.88, 3.88, 6.6], [-1.94, 5.82, 6.6], [-3.88, 5.82, 8.48], [-1.94, 3.89, 8.48], [-3.89, 3.89, 10.49], [-1.94, 5.83, 10.44], [-3.89, 5.82, 12.37], [-1.95, 3.89, 12.37], [-3.89, 3.89, 14.49], [-1.99, 5.81, 14.34], [-3.93, 5.87, 16.33], [-1.91, 3.94, 16.35], [-3.88, 7.77, 6.6], [-1.94, 9.71, 6.6], [-3.88, 9.71, 8.48], [-1.94, 7.77, 8.48], [-3.89, 7.77, 10.49], [-1.94, 9.71, 10.44], [-3.87, 9.71, 12.38], [-1.94, 7.77, 12.37], [-3.89, 7.74, 14.35], [-1.89, 9.73, 14.35], [-3.89, 9.71, 16.14], [-1.95, 7.77, 16.14], [-7.77, 3.88, 6.6], [-5.83, 5.82, 6.6], [0.0, 1.94, 8.48], [-5.83, 3.89, 8.48], [-3.89, 11.66, 10.49], [-5.83, 5.83, 10.44], [-0.0, 1.94, 12.37], [-5.82, 3.88, 12.37], [-7.74, 3.88, 14.35], [-5.82, 5.77, 14.34], [-0.0, 1.95, 16.14], [-5.86, 3.84, 16.36], [0.01, 3.88, 6.6], [1.95, 5.82, 6.6], [0.0, 5.82, 8.48], [-5.83, 7.77, 8.48], [0.0, 3.89, 10.49], [1.94, 5.83, 10.44], [-0.01, 5.84, 12.38], [1.94, 3.88, 12.38], [-0.04, 3.89, 14.35], [1.94, 5.83, 14.3], [0.0, 5.84, 16.14], [1.94, 3.89, 16.14], [0.01, 7.77, 6.6], [-1.94, 1.94, 6.6], [0.0, 9.71, 8.48], [1.94, 7.77, 8.48], [0.0, 7.77, 10.49], [-1.94, 1.94, 10.44], [-3.88, 1.95, 12.37], [1.95, 7.78, 12.38], [0.01, 7.81, 14.36], [-1.97, 1.99, 14.35], [0.05, 9.68, 16.38], [1.95, 7.77, 16.14], [0.61, 3.25, 29.16], [-5.23, 7.79, 29.24], [-5.22, 7.78, 27.07], [0.61, 3.25, 27.06], [0.61, 3.25, 24.97], [-5.22, 7.78, 24.97], [-5.22, 7.78, 22.85], [0.6, 3.25, 22.9], [0.61, 3.25, 20.75], [-5.21, 7.77, 20.83], [-5.16, 7.83, 18.5], [0.61, 3.26, 18.86], [1.9, 5.84, 29.16], [-3.93, 10.38, 29.24], [-3.93, 10.38, 27.07], [1.9, 5.84, 27.06], [1.9, 5.84, 24.97], [-3.93, 10.38, 24.97], [-3.92, 10.38, 22.85], [1.9, 5.84, 22.9], [1.9, 5.85, 20.78], [-3.91, 10.39, 20.83], [-3.98, 10.44, 18.49], [1.9, 5.84, 18.91], [-0.69, 0.66, 29.16], [-6.52, 5.2, 29.24], [-6.52, 5.19, 27.07], [-0.69, 0.66, 27.06], [-0.69, 0.66, 24.97], [-6.52, 5.19, 24.97], [-6.51, 5.19, 22.85], [-0.69, 0.67, 22.91], [-0.69, 0.67, 20.75], [-6.5, 5.19, 20.8], [-6.51, 5.29, 18.46], [-0.69, 0.65, 18.84], [-4.57, 5.84, 29.16], [-2.64, 6.49, 29.24], [-2.63, 6.49, 27.07], [-4.57, 5.84, 27.06], [-4.57, 5.84, 24.97], [-2.63, 6.49, 24.97], [-2.63, 6.48, 22.85], [-4.57, 5.84, 22.92], [-4.56, 5.84, 20.68], [-2.63, 6.47, 20.8], [-2.55, 6.49, 18.46], [-4.54, 5.86, 18.72], [-3.28, 8.44, 29.16], [-1.34, 9.08, 29.24], [-1.33, 9.08, 27.07], [-3.28, 8.43, 27.06], [-3.28, 8.43, 24.97], [-1.34, 9.08, 24.97], [-1.33, 9.09, 22.85], [-3.27, 8.43, 22.91], [-3.28, 8.44, 20.75], [-1.34, 9.11, 20.79], [-1.44, 9.09, 18.44], [-3.29, 8.44, 18.85], [-5.87, 3.25, 29.16], [-3.93, 3.9, 29.24], [-3.93, 3.9, 27.07], [-5.87, 3.25, 27.06], [-5.87, 3.25, 24.97], [-3.93, 3.9, 24.97], [-3.93, 3.9, 22.85], [-5.86, 3.26, 22.92], [-5.86, 3.27, 20.67], [-3.93, 3.9, 20.76], [-3.92, 3.91, 18.33], [-5.89, 3.29, 18.69], [-1.98, 4.55, 29.16], [-0.04, 5.2, 29.24], [-0.04, 5.19, 27.07], [-1.98, 4.55, 27.06], [-1.98, 4.55, 24.97], [-0.04, 5.19, 24.97], [-0.05, 5.19, 22.85], [-1.99, 4.54, 22.92], [-1.99, 4.53, 20.68], [-0.06, 5.18, 20.83], [0.01, 5.14, 18.5], [-1.97, 4.52, 18.71], [-0.69, 7.14, 29.16], [1.25, 7.79, 29.24], [1.26, 7.78, 27.07], [-0.69, 7.14, 27.06], [-0.69, 7.14, 24.97], [1.26, 7.78, 24.97], [1.25, 7.8, 22.85], [-0.69, 7.14, 22.91], [-0.69, 7.14, 20.75], [1.24, 7.81, 20.82], [1.19, 7.73, 18.49], [-0.68, 7.13, 18.85], [-3.28, 1.96, 29.16], [-1.34, 2.61, 29.24], [-1.33, 2.6, 27.07], [-3.28, 1.96, 27.06], [-3.28, 1.96, 24.97], [-1.34, 2.6, 24.97], [-1.35, 2.61, 22.85], [-3.28, 1.96, 22.92], [-3.3, 1.96, 20.67], [-1.37, 2.6, 20.79], [-1.34, 2.51, 18.45], [-3.31, 1.94, 18.68]], "relaxed_positions_A": [[-3.88, 3.88, 6.6], [-1.94, 5.82, 6.6], [-3.88, 5.82, 8.48], [-1.94, 3.89, 8.48], [-3.89, 3.89, 10.49], [-1.94, 5.83, 10.44], [-3.89, 5.83, 12.37], [-1.94, 3.89, 12.37], [-3.89, 3.88, 14.46], [-1.99, 5.81, 14.34], [-3.94, 5.84, 16.34], [-1.93, 3.94, 16.35], [-3.88, 7.77, 6.6], [-1.94, 9.71, 6.6], [-3.88, 9.71, 8.48], [-1.94, 7.77, 8.48], [-3.89, 7.77, 10.49], [-1.94, 9.71, 10.44], [-3.88, 9.71, 12.38], [-1.94, 7.77, 12.37], [-3.89, 7.74, 14.36], [-1.89, 9.73, 14.35], [-3.88, 9.7, 16.14], [-1.95, 7.77, 16.14], [-7.77, 3.88, 6.6], [-5.83, 5.82, 6.6], [0.0, 1.94, 8.48], [-5.83, 3.89, 8.48], [-3.89, 11.66, 10.49], [-5.83, 5.83, 10.44], [-0.0, 1.94, 12.37], [-5.83, 3.88, 12.37], [-7.74, 3.88, 14.36], [-5.82, 5.78, 14.34], [-0.0, 1.94, 16.14], [-5.85, 3.83, 16.36], [0.01, 3.88, 6.6], [1.95, 5.82, 6.6], [0.0, 5.82, 8.48], [-5.83, 7.77, 8.48], [0.0, 3.89, 10.49], [1.94, 5.83, 10.44], [-0.01, 5.84, 12.39], [1.93, 3.88, 12.38], [-0.04, 3.89, 14.36], [1.94, 5.83, 14.33], [-0.01, 5.84, 16.13], [1.93, 3.87, 16.13], [0.01, 7.77, 6.6], [-1.94, 1.94, 6.6], [0.0, 9.71, 8.48], [1.94, 7.77, 8.48], [0.0, 7.77, 10.49], [-1.94, 1.94, 10.44], [-3.88, 1.94, 12.37], [1.95, 7.78, 12.39], [0.01, 7.81, 14.36], [-1.97, 1.99, 14.35], [0.06, 9.7, 16.37], [1.96, 7.78, 16.14], [0.61, 3.25, 29.27], [-5.22, 7.79, 29.35], [-5.22, 7.78, 27.18], [0.61, 3.25, 27.18], [0.61, 3.25, 25.08], [-5.22, 7.78, 25.08], [-5.21, 7.77, 22.95], [0.61, 3.24, 23.0], [0.62, 3.25, 20.78], [-5.21, 7.76, 20.91], [-5.18, 7.85, 18.46], [0.61, 3.26, 18.91], [1.91, 5.84, 29.27], [-3.93, 10.38, 29.35], [-3.92, 10.37, 27.18], [1.91, 5.84, 27.18], [1.91, 5.84, 25.08], [-3.92, 10.37, 25.08], [-3.91, 10.38, 22.95], [1.91, 5.84, 22.99], [1.91, 5.84, 20.81], [-3.9, 10.38, 20.91], [-3.99, 10.41, 18.45], [1.91, 5.84, 18.94], [-0.68, 0.66, 29.27], [-6.52, 5.19, 29.35], [-6.51, 5.19, 27.18], [-0.68, 0.66, 27.18], [-0.68, 0.66, 25.08], [-6.51, 5.19, 25.08], [-6.5, 5.19, 22.94], [-0.68, 0.66, 23.0], [-0.69, 0.66, 20.78], [-6.48, 5.19, 20.88], [-6.51, 5.3, 18.41], [-0.68, 0.65, 18.9], [-4.57, 5.84, 29.27], [-2.63, 6.49, 29.35], [-2.63, 6.49, 27.18], [-4.57, 5.84, 27.18], [-4.57, 5.84, 25.08], [-2.63, 6.49, 25.08], [-2.63, 6.47, 22.94], [-4.57, 5.84, 23.02], [-4.55, 5.84, 20.68], [-2.63, 6.45, 20.88], [-2.52, 6.5, 18.41], [-4.53, 5.86, 18.7], [-3.27, 8.43, 29.27], [-1.33, 9.08, 29.35], [-1.33, 9.08, 27.18], [-3.27, 8.43, 27.18], [-3.27, 8.43, 25.08], [-1.33, 9.08, 25.08], [-1.33, 9.09, 22.94], [-3.27, 8.43, 23.0], [-3.27, 8.44, 20.78], [-1.33, 9.11, 20.87], [-1.44, 9.07, 18.4], [-3.28, 8.43, 18.9], [-5.86, 3.25, 29.27], [-3.93, 3.9, 29.35], [-3.92, 3.9, 27.18], [-5.86, 3.25, 27.18], [-5.86, 3.25, 25.08], [-3.92, 3.9, 25.08], [-3.92, 3.9, 22.95], [-5.86, 3.25, 23.03], [-5.86, 3.27, 20.68], [-3.92, 3.9, 20.8], [-3.91, 3.9, 18.32], [-5.88, 3.29, 18.69], [-1.98, 4.55, 29.27], [-0.04, 5.19, 29.35], [-0.03, 5.19, 27.18], [-1.98, 4.54, 27.18], [-1.98, 4.54, 25.08], [-0.04, 5.19, 25.08], [-0.05, 5.19, 22.95], [-1.98, 4.54, 23.03], [-1.98, 4.52, 20.68], [-0.06, 5.18, 20.91], [0.03, 5.15, 18.46], [-1.95, 4.51, 18.7], [-0.68, 7.14, 29.27], [1.26, 7.79, 29.35], [1.26, 7.78, 27.18], [-0.68, 7.14, 27.18], [-0.68, 7.14, 25.08], [1.26, 7.78, 25.08], [1.25, 7.8, 22.95], [-0.69, 7.14, 23.0], [-0.69, 7.13, 20.78], [1.25, 7.81, 20.91], [1.22, 7.71, 18.45], [-0.67, 7.13, 18.91], [-3.27, 1.96, 29.27], [-1.33, 2.6, 29.35], [-1.33, 2.6, 27.18], [-3.27, 1.95, 27.18], [-3.27, 1.95, 25.08], [-1.33, 2.6, 25.08], [-1.35, 2.61, 22.94], [-3.28, 1.96, 23.03], [-3.29, 1.95, 20.68], [-1.37, 2.61, 20.87], [-1.32, 2.49, 18.41], [-3.31, 1.93, 18.69]], "largest_force_eV_per_A": 0.055}, "run_times": ["structure search with the learned potential PET-MAD and D3 (168 atoms): 329 s on 16 vCPUs (AMD EPYC).", "r²SCAN+rVV10 relaxation of a slab in our DFT code, 7 runs (60 to 168 atoms): 58 to 627 s each on 16 vCPUs (AMD EPYC, Intel Xeon).", "r²SCAN+rVV10 single point of a slab in our DFT code, 7 runs (60 to 168 atoms): 32 to 342 s each on 16 vCPUs (AMD EPYC, Intel Xeon)."]}